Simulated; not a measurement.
{"step": "CH3CO* → CH3C* + O*", "face": "Ru(10-11)", "about": "Part of a network of reactions for the thermal atomic layer deposition of Ru on itself. The slab was cut from the crystal at rev-vdW-DF2's lattice (a = 2.711, c = 4.276 Å), and is 6.5 Å thick, with its lowest 50% of atoms held. In rev-vdW-DF2 its surface energy is 10% above that of the lowest face that was tried, (0001). In rev-vdW-DF2's tests of this slab with Cl, CO and an adatom, a finer k-mesh than the energies' moved an energy of adsorption by up to 0.02 eV (1.0%), a wider cell (where the site was the same) by 0.008 eV (0.4%), and more held layers by 0.09 eV (4.8%), where the percentages are of those energies' mean size.", "method": "Plane-wave PAW DFT in our DFT code. rev-vdW-DF2 made the structures and vibrations, from starts that learned potentials proposed, and r²SCAN+rVV10, optB88-vdW and RPBE are single points on those structures. optB88-vdW is close kin to rev-vdW-DF2, so their agreement shows little, and RPBE has no dispersion, so it binds large fragments too weakly. A star marks what is adsorbed. Each fragment is alone in its cell on a clean face, where a film that grows is crowded and rough. Energies are electronic, with no zero-point energy unless they say so. The slab is Ru56, with its lowest 28 atoms held, in a cell of 0.93 nm² by 22.5 Å, with a dipole correction. Its k-mesh is 2×2 shifted for structures and 3×3 for energies, which are extrapolated from a Gaussian smearing of 0.2 eV. Each energy had a search for lower electronic states. rev-vdW-DF2's also tested for a magnet, and the other methods have spin only where it found one. Wavenumbers are with the slab held still, so by the reduced mass the stretch of a bond to one of its atoms is too low, by up to about half where that atom is much the lighter. Reactants and products are each at their lowest found, and apart, from runs that aren't among those timed here. Atoms count as bonded within 1.22 times the sum of their covalent radii plus 0.1 Å, and hollows of different stacking aren't told apart.", "search": "The learned potential PET-MAD began 18 scans and 40 guesses with the bonds half made, and refined the lowest, which it also tried at 24 other places. Another learned potential climbed from 32 copies of the lowest tops. DFT tried 2 of the lowest paths, and a lower one may exist. Moves between sites and conformers are taken to be faster than the step. One calculator jumped between all these structures, which is the likely cause of any warning on its trajectory's energy.", "known_errors": ["Against 15 barriers of small molecules on Ru, Rh, Ir and NiAl, derived from measurements (three are those of functionals that match molecular beams, one of them RPBE), the mean absolute error was 0.41 eV (46% of the mean size) in rev-vdW-DF2, 0.50 (55%) in r²SCAN+rVV10, 0.35 (39%) in optB88-vdW and 0.16 (18%) in RPBE. On average rev-vdW-DF2 put the 7 from the gas 0.56 eV (77%) too low, the 5 splittings on the surface 0.29 eV (31%) too low and the 3 recombinations 0.28 eV (22%) too high. In rev-vdW-DF2, 29 differences between them of over 0.2 eV (0.87 on average) were 58% off, and 86% had the right sign. So rev-vdW-DF2 missed our pass mark (0.2 eV and 25%, with differences under 50% off and 85% right in sign). RPBE met it. Trends between faces are barely tested. No measured case had a halogen, a precursor or a large ligand, or was on Mo or a silicide.", "A random 162 steps were searched again on PET-MAD alone, about three times as hard and from another seed. In rev-vdW-DF2 its top was over 0.1 eV lower (about 14% of a typical barrier) in 24, and that much higher in 11. Only 10 of the lower ones were converged saddles that lead to the products, and those were at most 0.5 eV lower.", "As a test of the program alone, VASP made r²SCAN+rVV10 single points on the same structures for 1099 steps of smaller fragments without spin. Its barriers differed from our DFT code's by a mean 0.004 eV (0.6% of their mean size), and by at most 0.03."], "outcome": "The top is a saddle that was converged on DFT's forces, with a negative curvature along its mode. DFT relaxations from its two sides gave the structures before and after it. Those could stop at 0.05 eV/Å, so either may be a shelf and no true minimum.", "top_above_the_reactants_eV": {"rev-vdW-DF2": 0.52, "r²SCAN+rVV10": 0.56, "optB88-vdW": 0.52, "RPBE": 0.56, "range": "0.04 eV, 7% of their mean size (0.04 eV without RPBE)"}, "reaction_energy_eV": {"rev-vdW-DF2": -1.18, "r²SCAN+rVV10": -1.27, "optB88-vdW": -1.1, "RPBE": -1.14, "range": "0.17 eV, 14% of their mean size (0.17 eV without RPBE)", "signs": "agree"}, "rates": {"about": "By transition-state theory, at kT/h over the highest in free energy of the top and the two sides, with no tunnelling, diffusion or count of equivalent paths. Where two fragments meet, a constant is per site, and is to be multiplied by both coverages. The adsorbate's atoms vibrate harmonically on a rigid slab, with imaginary modes and those under 50 cm⁻¹ raised to that, which understates the entropy of what is loosely bound.", "°C": [200, 300, 400], "forward": {"rev-vdW-DF2_zero_point_change_to_the_top_eV": -0.05, "rev-vdW-DF2_prefactor_over_the_top_at_300_°C_per_s": "6.7e+12", "log10_rate_constant_per_s": {"rev-vdW-DF2": [7.7, 8.6, 9.3], "r²SCAN+rVV10": [7.3, 8.3, 9.0], "optB88-vdW": [7.7, 8.6, 9.3], "RPBE": [7.3, 8.3, 9.0], "range": [0.4, 0.3, 0.3], "range_without_RPBE": [0.4, 0.3, 0.3]}}, "backward": {"rev-vdW-DF2_zero_point_change_to_the_top_eV": 0.0, "rev-vdW-DF2_prefactor_over_the_top_at_300_°C_per_s": "2.7e+12", "log10_rate_constant_per_s": {"rev-vdW-DF2": [-5.7, -2.5, -0.3], "r²SCAN+rVV10": [-7.0, -3.6, -1.2], "optB88-vdW": [-4.9, -1.9, 0.3], "RPBE": [-5.7, -2.5, -0.3], "range": [2.1, 1.7, 1.5], "range_without_RPBE": [2.1, 1.7, 1.5]}}}, "in_rev-vdW-DF2": {"apart": {"CH3CO*": "C to 2 Ru; O to 2 Ru", "CH3C*": "C to 4 Ru", "O*": "O to 3 Ru"}, "along_the_path": {"before": {"eV_against_the_top_on_the_structures_mesh": -0.48, "parting_C5–O6_Å": 1.4, "bonded": "C to 2 Ru; O to 2 Ru"}, "top": {"eV_against_the_top_on_the_structures_mesh": 0.0, "parting_C5–O6_Å": 1.89, "bonded": "C to 2 Ru; O to 2 Ru"}, "after": {"eV_against_the_top_on_the_structures_mesh": -1.33, "parting_C5–O6_Å": 4.13, "bonded": "C to 3 Ru; O to 3 Ru"}}, "at_the_top": {"bonds_to_the_slab_Å": {"C5–Ru(s)": [2.01, 2.01], "O6–Ru(s)": [1.97, 1.97]}, "own_bonds_Å": {"C1–H2": 1.1, "C1–H3": 1.1, "C1–H4": 1.1, "C1–C5": 1.49}, "bader_charge_e": -0.9, "bader_charges_e": {"C1": 0.06, "H2": 0.04, "H3": 0.04, "H4": 0.02, "C5": -0.25, "O6": -0.8}, "work_function_eV": {"clean": 5.2, "with_it": 4.88}, "d_band_centre_of_the_bonded_atoms_when_clean_eV": -1.38, "largest_move_of_a_slab_atom_Å": 0.12, "wavenumbers_cm-1": "477i 137 156 194 267 388 395 421 530 950 969 1106 1330 1388 1402 2919 2986 2992", "structure_Å": "C1 0.00 0.00 2.72; H2 -0.44 0.89 3.19; H3 -0.43 -0.90 3.19; H4 1.09 0.01 2.90; C5 -0.24 0.00 1.25; O6 -2.14 0.00 1.35; Ru(s) 0.06 1.34 -0.22; Ru(s) 0.05 -1.34 -0.22; Ru(s) -2.59 1.44 0.09; Ru(s) -2.59 -1.44 0.08"}}, "run_times": ["a search for a fragment's poses with the learned potential PET-MAD (62 atoms): 437 s on 16 vCPUs (Intel Xeon).", "a search for a step's saddles with the learned potential PET-MAD (62 atoms): 449 s on 16 vCPUs (AMD EPYC).", "rev-vdW-DF2 search for a saddle and its ends in our DFT code, with the learned potential PET-MAD choosing the steps (62 atoms): 1,118 s on 16 vCPUs (Intel Xeon).", "rev-vdW-DF2 relaxation of a slab in our DFT code (56 atoms): 27 s on 16 vCPUs (AMD EPYC).", "rev-vdW-DF2 single point on a slab in our DFT code, with a search for lower electronic states, 3 runs (56 to 62 atoms): 19 to 824 s each on 16 vCPUs (AMD EPYC, Intel Xeon).", "r²SCAN+rVV10 single point on a slab in our DFT code, with a search for lower electronic states, 2 runs (56 to 62 atoms): 96 to 134 s each on 16 vCPUs (AMD EPYC).", "optB88-vdW single point on a slab in our DFT code, with a search for lower electronic states, 2 runs (56 to 62 atoms): 45 to 51 s each on 16 vCPUs (AMD EPYC).", "RPBE single point on a slab in our DFT code, with a search for lower electronic states, 2 runs (56 to 62 atoms): 65 to 98 s each on 16 vCPUs (Intel Xeon).", "searches for saddles and their ends with a learned potential, and not DFT (62 atoms): 6 s on one shared H100.", "rev-vdW-DF2 force constants of an adsorbate by finite differences in our DFT code (62 atoms): 371 s on 16 vCPUs (AMD EPYC)."]}